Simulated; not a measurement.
{"formula": "Y8PtAg2", "space_group": "C2/m", "property": "relaxed structure and formation energy", "method": {"name": "r²SCAN", "program": "dft", "known_error": "On alloys and other crystals with few anions or none in our tests, it missed measured formation enthalpies by 0.05 eV per atom and volumes by 1.5% on average. Its competing phases and elements may have used any of our builds. Put on one zero, their energies agreed within 0.13 meV per atom in nine of ten, but about one magnetic run in fifty ended in another state."}, "notes": ["A learned potential took the relaxation's first steps, and DFT finished it. No distortion of lower symmetry was looked for, except any that an order of spins or orbitals brings, so the crystal may be unstable against one.", "In our tests the cohesive energies of 22 transition metals missed by 0.4 eV per atom on average, and a compound carries its elements' errors in proportion.", "The states at the Fermi level are averaged over about 0.1 eV.", "A label such as Y1 counts that element's sites, in the structure's order.", "The formation energy is relative to hcp Y (ferromagnetic in r²SCAN, unlike the real metal; the moments lower that metal by about 40 meV per Y atom), fcc Pt and fcc Ag.", "Our list of phases has no other structure of this formula, so none was compared."], "values": {"formation_energy_eV_per_atom": -0.346, "energy_above_hull_meV_per_atom": 54, "cohesive_energy_eV_per_atom": 4.38, "band_gap_eV": 0.0, "states_at_fermi_level_per_eV_per_atom": 0.67, "unenhanced_sommerfeld_coefficient_mJ_per_K2_per_mol_of_atoms": 1.58, "density_g_per_cm3": 6.16, "volume_Å3_per_atom": 27.5, "magnetic_order": "antiferromagnetic", "kind_of_order_is_decided_in_this_method": true, "net_moment_μB_per_formula_unit": 0.0, "formation_energy_with_spin_orbit_eV_per_atom": -0.344, "band_gap_with_spin_orbit_eV": 0.0, "states_at_fermi_level_with_spin_orbit_per_eV_per_atom": 0.67, "dimensions_of_bonding": 3, "is_polar": false, "nearest_neighbours_Å": {"Y–Ag": 2.87, "Y–Pt": 2.93}, "neighbours": {"Y1": "1 Pt at 2.94 Å, 2 Ag at 3.41 Å and 8 Y at 3.42 to 3.74 Å", "Y2": "3 Ag (1 at 2.90 and 2 at 3.20 Å), 1 Pt at 2.93 Å and 7 Y at 3.46 to 3.74 Å", "Y3": "3 Ag (1 at 2.87 and 2 at 3.37 Å) and 8 Y at 3.46 to 3.64 Å", "Y4": "1 Ag at 2.89 Å, 2 Pt at 3.10 Å and 5 Y (1 at 3.34, 2 at 3.42 and 2 at 3.50 Å)", "Pt": "8 Y (2 at 2.93, 2 at 2.94 and 4 at 3.10 Å) [cube]", "Ag": "9 Y at 2.87 to 3.41 Å"}, "lowest_mixture_of_other_formulas": [{"formula": "Y10PtAg3", "space_group": "P6_3/mmc", "share_of_atoms": 0.849, "formation_energy_eV_per_atom": -0.363, "structure_is_by_analogy": true}, {"formula": "Y3Pt", "space_group": "Pnma", "share_of_atoms": 0.121, "formation_energy_eV_per_atom": -0.756, "structure_is_from": "the Materials Project"}, {"formula": "Y", "share_of_atoms": 0.03}], "energy_above_that_mixture_meV_per_atom": 54}, "structure": {"cell": {"a": 17.7, "b": 5.223, "c": 6.837, "beta": 106.82}, "sites": [["Y", "4i", 0.0891, 0, 0.4352], ["Y", "4i", 0.1623, 0, 0.9738], ["Y", "4i", 0.2977, 0, 0.6792], ["Y", "4i", 0.4707, 0, 0.2113], ["Pt", "2a", 0, 0, 0], ["Ag", "4i", 0.3161, 0, 0.2759]], "relaxed_in": "r²SCAN", "before_relaxation": {"source": "a calculated one from the Alexandria database", "space_group": "C2/m", "cell": {"a": 17.724, "b": 5.209, "c": 6.852, "beta": 106.47}, "sites": [["Y", "4i", 0.0898, 0, 0.4389], ["Y", "4i", 0.1614, 0, 0.9738], ["Y", "4i", 0.2975, 0, 0.6805], ["Y", "4i", 0.4721, 0, 0.2143], ["Pt", "2a", 0, 0, 0], ["Ag", "4i", 0.3157, 0, 0.2745]]}}, "notes_on_the_results": {"notes": ["The values with spin–orbit coupling rest on a further run, with no atom moved and the spins started along c. All the others leave it out. The coupling's change in the states at the Fermi level is only rough, above all near a band's edge, since its tetrahedra aren't corrected for the bands' curvature.", "The hull is built from a list of measured and predicted phases of these elements, in the same method. Most of those were relaxed by a learned potential and then loosely by DFT, which in a few left the potential's cell as it was. Unlike the crystal, the competing phases and elements weren't searched for opposed orders of spins that no one atom holds, which could lower some of them.", "Each spin is spread over several atoms or lies between them. The spin density's absolute value adds up to 1.49 μB per formula unit, and the moments within atomic spheres, without their signs, to 0.43. The state that counts as parallel spins has a net moment of 1.04 μB per formula unit, though part of that state's own spin density is opposed, so that its absolute value adds up to 1.57. DFT often gives a metal weak moments that the real one lacks, so this one's may not be real."]}, "run_times": {"relaxation_and_ground_state": ["The learned potential PET-MAD, first guess at the structure, which DFT may not use (11 atoms): 17 s on 4 vCPUs (Intel Xeon).", "r²SCAN single point, 2 runs (11 atoms): 18 s (135 k-points, light settings) and 28 s (36 k-points, spin-polarised) on 4 vCPUs (AMD EPYC).", "r²SCAN single point, 11 runs: from 13 s (11 atoms, 135 k-points, spin-polarised, light settings) to 97 s (22 atoms, 60 k-points, spin-polarised, light settings) on 16 vCPUs (AMD EPYC), summing to 7.1 min.", "r²SCAN relaxation, 2 runs (11 atoms, 144 k-points): 16 s (5 steps) and 32 s (spin-polarised, 6 steps) on 16 vCPUs (AMD EPYC).", "r²SCAN single point, 20 runs (spin-polarised): from 23 s (11 atoms, 60 k-points, light settings) to 20 min (22 atoms, 160 k-points) on 4 vCPUs (Intel Xeon), summing to 84 min.", "r²SCAN single point, 2 runs (22 atoms, 384 k-points, spin-polarised): 4.5 to 6.6 min each on 16 vCPUs (Intel Xeon).", "r²SCAN single point (22 atoms, 36 k-points, spin-polarised, light settings): 10 min on 4 vCPUs (Intel Xeon).", "r²SCAN single point with band energies (22 atoms, 160 k-points, bands at 136 k-points, spin-polarised): 2.7 min on 16 vCPUs (Intel Xeon).", "r²SCAN single point with density of states (22 atoms, 36 k-points, 288-point k-mesh for the density of states, spin-polarised): 2.0 min on 16 vCPUs (Intel Xeon).", "r²SCAN+SOC single point with density of states (22 atoms, 36 k-points, 288-point k-mesh for the density of states): 27 min on 16 vCPUs (Intel Xeon).", "Together these used 20 vCPU-hours."]}}